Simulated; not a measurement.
{"formula": "LaCuGa2Si", "space_group": "Imm2", "property": "optical response and colour of a metal", "method": {"name": "r²SCAN", "program": "dft", "known_error": "In our tests on 21 metals, its reflectance near 633 nm missed the measured one by 4 percentage points in the median, but by 19 to 28 in copper, TiN and AuAl₂, and in an earlier test by 38 in VN."}, "notes": ["The spectrum is that of independent particles, without local fields or spin–orbit coupling. The free electrons' damping isn't calculated, but taken as 0.1 eV. The transitions between bands are smeared by 0.1 eV, and their lifetimes, which would smooth peaks and dips, are left out.", "A reflectance is a flat surface's at normal incidence, and the colour is that of its mirror reflection in daylight. They and ε are means over polarisations. The film is free-standing and has that mean ε, and the sunlight is AM1.5G. The sphere is far smaller than the wavelength, and a value for a range is a mean over photon energy.", "r²SCAN puts the filled d bands of Cu too high, so any transitions from them begin too low, in a true metal by some tenths of an eV. r²SCAN misplaces the f levels of La, so the transitions from or to them are unreliable.", "The lowest plasmon is taken as the first energy at which ε₁ rises through zero with an ε₂ under 2, or under 5 if that zero is sharp. The strongest peak of energy loss can lie far higher. Over 8 eV ε₁ often grazes zero, so the plasmon can be many eV wide, and another zero could have counted. Its energy hasn't been tested against measurement."], "structure": {"cell": {"a": 4.244, "b": 4.304, "c": 10.15}, "sites": [["La", "2a", 0, 0, 0], ["Cu", "2b", 0, 0.5, 0.2432], ["Ga", "2a", 0, 0, 0.3793], ["Ga", "2b", 0, 0.5, 0.7485], ["Si", "2a", 0, 0, 0.6207]], "relaxed_in": "r²SCAN", "starting_structure": "a calculated one from the Alexandria database"}, "values": {"unscreened_plasma_energy_of_free_electrons_eV": 3.72, "least_unscreened_plasma_energy_over_polarisations_eV": 2.88, "polarisation_of_plasmon_and_onset": "along b", "lowest_plasmon_eV": 14.11, "interband_onset_eV": null, "reflectance_percent": {"450 nm": 57, "550 nm": 57, "633 nm": 55, "650 nm": 55}, "permittivity_at_633_nm": {"ε1": 2.4, "ε2": 24}, "interband_ε2": {"0.5 eV": 66, "0.75 eV": 48, "1 eV": 39, "1.25 eV": 32, "1.5 eV": 26, "2 eV": 24, "3 eV": 17, "5 eV": 9.5}, "colour_CIELAB": {"L*": 80, "a*": -1, "b*": -1, "C*": 1}, "sunlight_absorbed_by_an_opaque_piece_percent": 40, "daylight_through_a_10_nm_film_percent": 18, "width_of_hyperbolic_range_eV": 0.0, "absorption_of_a_small_sphere_in_water_um2_per_um3": {"400 to 700 nm": 12, "700 to 1350 nm": 4.8}, "mean_interband_ε2_from_800_to_2500_nm": 40}, "ground_state": {"method": "r²SCAN", "program": "dft", "energy_above_hull_meV_per_atom": 51, "magnetic_order": "none"}, "notes_on_the_results": {"notes": ["The free electrons' plasma energy is 3.72 eV (3.6 along a, 4.5 along b and 2.9 along c). The plasmon is given for light polarised along b, where the crystal conducts best. That polarisation's ε₁ first rises through zero at 1.70 eV, but with an ε₂ of 21 that is too damped to count as a plasmon. The lowest zero that is sharp, or has little loss, is the plasmon at 14.11 eV.", "For light polarised along b, the ε₂ of the transitions between bands is already over 1 at 0.3 eV, the lowest energy that is looked at, so no onset is given. A clear window, in which it stays under 1 just above the plasmon, is looked for only where the plasmon lies under 5 eV.", "At 633 nm, by axis, ε is 4.6 + 25i along a, 3.4 + 22i along b and −0.88 + 26i along c. Depending on the polarisation, it reflects 55% along a, 53% along b and 58% along c, a contrast of 5 points.", "The absorption of a small sphere of it in water has no strong, clear peak between 0.5 and 5 eV, but rises to 56 μm² per μm³ by 5 eV. The sphere's plasmon needs ε₁ near −3.5 and a small ε₂.", "From 0.41 eV to 1.70 eV, ε₁ is negative for one polarisation and positive for another, and that is the widest of several such stretches. But to count as hyperbolic it has to be larger in size than ε₂ in both, and no such range is 0.05 eV wide. Within that stretch it comes nearest at 0.80 eV, where ε is −11 + 45i along a, −32 + 56i along b and 26 + 45i along c."]}, "run_times": {"this_property": ["r²SCAN single point with independent-particle optics (5 atoms, 600 k-points, 71 bands, k·p interpolation between the k-points): 56 s on 4 vCPUs (AMD EPYC)."]}}